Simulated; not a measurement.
{"formula": "ZnIn2Te4", "space_group": "I-4", "property": "relaxed structure and ground state", "method": {"name": "PBE+D3", "program": "dft", "in_general": "The crystal is relaxed with density functional theory in a plane-wave PAW code, using PBE+D3, with spin. That is PBE, a GGA functional, with the D3(BJ) correction for dispersion forces. DFT starts from a learned potential's guess (PET-MAD or PET-OMat) where that lies near the starting structure, and from the starting structure too where the guess goes far. A few collinear magnetic orders are tried wherever a moment survives, and the relaxation keeps the starting symmetry unless such an order lowers it. All this is at 0 K, for perfectly ordered crystals, without zero-point energy, spin–orbit coupling or a Hubbard U.", "caveats": ["Spin–orbit coupling, which is left out, may narrow this gap. In our tests on 257 tellurides, pooled over methods from PBE and r²SCAN to hybrids and G₀W₀, it took 0.2 eV off the gap in the median, and up to 0.6."]}, "structure": {"cell": {"a": 6.113, "c": 12.331}, "sites": [["Zn", "2a", 0, 0, 0], ["In", "2b", 0, 0, 0.5], ["In", "2c", 0, 0.5, 0.25], ["Te", "8g", 0.2067, 0.2706, 0.8656]], "relaxed_in": "PBE+D3", "starting_structure": "a calculated one from the Materials Project", "before_relaxation": {"space_group": "I-4", "cell": {"a": 6.209, "c": 12.495}, "sites": [["Zn", "2a", 0, 0, 0], ["In", "2b", 0, 0, 0.5], ["In", "2c", 0, 0.5, 0.25], ["Te", "8g", 0.2169, 0.2617, 0.8691]]}}, "values": {"volume_Å3_per_atom": 32.92, "density_g_per_cm3": 5.8, "formation_energy_eV_per_atom": -0.313, "band_gap_eV": 0.91, "least_direct_gap_eV": 0.91, "magnetic_order": "none"}, "notes_on_the_results": {"notes": ["Relaxed ZnIn₂Te₄: space group I-4, 7 atoms in the primitive cell, 32.92 Å³ per atom, 5.80 g/cm³", "Neighbours: Zn has 4 Te at 2.66 Å [ZnTe₄ tetrahedron, angles 103 to 113°]. In1 has 4 Te at 2.82 Å [InTe₄ tetrahedron]. In2 has 4 Te at 2.82 Å [InTe₄ tetrahedron, angles 105 to 119°]. Te has 1 Zn at 2.66 Å and 2 In at 2.82 Å.", "Formation energy: −0.313 eV per atom, from hcp Zn (space group P6_3/mmc), fcc In (space group Fm-3m, not its usual form) and trigonal Te (space group P3_121).", "Magnetism: no moments survive from a start with parallel spins.", "Band gap (PBE+D3): 0.91 eV, direct, at Γ. Spin–orbit coupling, which is left out, may narrow this gap. In our tests on 257 tellurides, pooled over methods from PBE and r²SCAN to hybrids and G₀W₀, it took 0.2 eV off the gap in the median, and up to 0.6."]}, "run_times": {"this_calculation": ["PBE+D3 single point, 3 runs (7 atoms): from 5 s (36 k-points, spin-polarised) to 8 s (6×6×6 k-mesh) on 4 vCPUs (AMD EPYC), summing to 20 s.", "PBE+D3 relaxation (7 atoms, 75 k-points, 5 steps): 7 s on 4 vCPUs (AMD EPYC).", "PBE+D3 single point with band energies, 2 runs (7 atoms, 5×5×5 k-mesh): 6 s (bands at 3 k-points) and 14 s (bands at 97 k-points) on 4 vCPUs (AMD EPYC).", "s-dftd3, D3 dispersion energies at several volumes (7 atoms): 1 s on 4 vCPUs (AMD EPYC).", "Together these used 3.2 vCPU-minutes."]}}